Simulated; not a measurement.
{"formula": "Na3Sb", "space_group": "P6_3/mmc", "property": "electronic permittivity and Born charges", "method": {"name": "HSE06 perturbation theory, with the ions held, on the structure from r²SCAN+rVV10", "program": "dft", "known_error": "In our tests of HSE06 on 19 crystals without moments, the electronic permittivity was typically 2% from the measured one, and at worst 35% too low."}, "notes": ["The indices and the reflectance, at normal incidence, hold well below the gap and above the vibrations, and the polarisability is by Clausius and Mossotti's relation. A single permittivity is a mean over directions, and the single index and the reflectance follow from the mean electronic permittivity. The principal indices are listed lowest first, and the birefringence is their spread.", "Tensors have x along a and y in the plane of a and b, and a Born tensor is that of the atom at its site's listed position, with a row for each direction of the field. An element's sites are numbered in the structure's order.", "The structure's stability wasn't tested in HSE06.", "The values leave out spin–orbit coupling.", "The remaining notes are on the crystal's structure and ground state.", "Without spin–orbit coupling, a narrow gap in r²SCAN+rVV10 of a compound of Sb, Te, Hg or Tl can be too wide as well as too narrow.", "With spin–orbit coupling a gap in r²SCAN+rVV10 is usually too narrow, so it needn't be nearer the real one than the gap without."], "caution": "Some of these results are doubtful; see the notes after them.", "structure": {"cell": {"a": 5.305, "c": 9.436}, "sites": [["Na", "2b", 0, 0, 0.25], ["Na", "4f", "1/3", "2/3", 0.5832], ["Sb", "2c", "1/3", "2/3", 0.25]], "relaxed_in": "r²SCAN+rVV10", "starting_structure": "a measured one from the Crystallography Open Database"}, "values": {"electronic_permittivity": 7.31, "refractive_index": 2.7, "principal_refractive_indices": [2.674, 2.719, 2.719], "birefringence": 0.045, "reflectance_below_the_gap": 0.212, "electronic_polarisability_Å3_per_formula_unit": 18.6, "electronic_permittivity_tensor": [[7.39, 0, 0], [0, 7.39, 0], [0, 0, 7.15]], "born_charges_e": [{"site": "Na1", "mean": 0.88, "tensor": [[1.11, 0, 0], [0, 1.11, 0], [0, 0, 0.42]]}, {"site": "Na2", "mean": 0.99, "tensor": [[0.91, 0, 0], [0, 0.91, 0], [0, 0, 1.15]]}, {"site": "Sb", "mean": -2.86, "tensor": [[-2.93, 0, 0], [0, -2.93, 0], [0, 0, -2.72]]}]}, "ground_state": {"method": "r²SCAN+rVV10", "program": "dft", "energy_above_hull_meV_per_atom": 0, "magnetic_order": "none"}, "notes_on_the_results": {"notes": ["Where the gap without exact exchange is narrow or closed, as it is here, HSE06's electronic permittivity can be far off."]}, "run_times": {"this_property": ["HSE06 single point (8 atoms, 48 k-points): 13 s on 16 vCPUs (Intel Xeon).", "HSE06 DFPT permittivity and Born charges with their ground state (8 atoms, 48 k-points, 600-point k-mesh for the field's response in a reduced basis, 1,568-point k-mesh for the sum of the electric susceptibility, 18-point k-mesh for the exact exchange in that response): 9.2 min on 32 vCPUs (AMD EPYC).", "Together these used 4.9 vCPU-hours."]}}